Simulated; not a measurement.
{"formula": "SrMgSbI", "space_group": "R-3m", "property": "effective masses", "method": {"name": "r²SCAN+rVV10 without spin–orbit coupling or phonons, as the bare bands' conductivity masses, averaged over each edge's carriers at 300 K", "program": "The DFT code and BoltzTraP2 26.3.1", "known_error": "In our tests against HSE06 with spin–orbit coupling, r²SCAN's mean masses were 8% off for the electrons of 12 semiconductors and 13% off for the holes of nine, which were mostly too light."}, "notes": ["A carrier's mass is the harmonic mean over directions.", "The distance to the next band is the least at one k-point, among the states within 0.1 eV of the edge.", "Spin–orbit coupling on its heavy atoms can change the masses markedly.", "Spin–orbit coupling splits a degenerate valence top, and can make the holes' density-of-states mass lighter.", "Values are capped at 50 mₑ. A heavier mass is only rough, and the interpolation's noise can make it far too light.", "Coordinates of k are in the reciprocal axes of the conventional cell.", "The remaining notes are on the crystal's structure and ground state.", "The gap in r²SCAN+rVV10 is typically 20 to 30% too narrow, by our tests.", "With spin–orbit coupling a gap in r²SCAN+rVV10 is usually too narrow, so it needn't be nearer the real one than the gap without."], "values": {"electron_mass_mₑ": 0.38, "electron_masses_by_direction_mₑ": {"in the ab plane": 0.27, "along c": 2.2}, "electron_density_of_states_mass_mₑ": 1.3, "effective_density_of_conduction_states_at_300_K_per_cm3": 3.7e+19, "conduction_bottom_at": "zone-boundary point k = (0, 0.5, 1)", "distance_to_the_next_conduction_band_eV": 0.42, "hole_mass_mₑ": 1.0, "hole_masses_by_direction_mₑ": {"in the ab plane": 0.7, "along c": "over 50"}, "hole_density_of_states_mass_mₑ": 2.2, "effective_density_of_valence_states_at_300_K_per_cm3": 8.4e+19, "valence_top_at": "Γ", "distance_to_the_next_valence_band_eV": 0.0}, "structure": {"cell": {"a": 4.714, "c": 44.465}, "sites": [["Sr", "6c", 0, 0, 0.0882], ["Mg", "6c", 0, 0, 0.3109], ["Sb", "6c", 0, 0, 0.376], ["I", "6c", 0, 0, 0.2044]], "relaxed_in": "r²SCAN+rVV10", "starting_structure": "a calculated one from the Alexandria database"}, "ground_state": {"method": "r²SCAN+rVV10", "program": "dft", "energy_above_hull_meV_per_atom": 8, "magnetic_order": "none"}, "notes_on_the_results": {"notes": ["Holes, whose edge lies at Γ: 0.70 mₑ in the ab plane and 71 along c, with a harmonic mean of 1.04. Their density-of-states mass, with all bands and valleys, is 2.25 mₑ. Two bands meet at the edge, to within 5 meV."]}, "run_times": {"this_property": ["r²SCAN+rVV10 single point with band energies (8 atoms, 49 k-points, bands at 24 k-points): 14 s on 4 vCPUs (Intel Xeon).", "r²SCAN+rVV10 single point with band energies, 5 runs (8 atoms, 49 k-points): from 8 s (bands at 130 k-points) to 25 s (bands at 320 k-points) on 16 vCPUs, summing to 66 s.", "BoltzTraP2, band interpolation and Boltzmann transport (8 atoms, 6 bands, 627 irreducible k-points): 22 s on 4 vCPUs (AMD EPYC).", "Together these used 20 vCPU-minutes."]}}